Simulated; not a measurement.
{"formula": "Ba2SrNpS6", "space_group": "P2_1/c", "property": "relaxed structure and formation energy", "method": {"name": "r²SCAN+rVV10", "program": "dft", "known_error": "On compounds of Pa to Cm in our tests, with or without rVV10, it missed over 50 measured formation enthalpies by 0.07 to 0.08 eV per atom and 147 volumes by 2.2% on average."}, "notes": ["A learned potential took the relaxation's first steps, and DFT finished it. No distortion of lower symmetry was looked for, except any that an order of spins or orbitals brings, so the crystal may be unstable against one.", "The values with spin–orbit coupling rest on a further run, with no atom moved and the spins started along c. All the others leave it out. With Pa to Cm we haven't tested the coupling's effect on the formation energy against measurement, and it can differ much between functionals and between programs.", "The hull is built from a list of measured and predicted phases of these elements, in the same method. Most of those were relaxed by a learned potential and then loosely by DFT, which in a few left the potential's cell as it was.", "In our tests the cohesive energies of Th to Cm missed by up to 1 eV per atom.", "A label such as S1 counts that element's sites, in the structure's order.", "The formation energy is relative to bcc Ba, fcc Sr (ferromagnetic in r²SCAN+rVV10, unlike the real metal; the moments lower that metal by about 8 meV per Sr atom), α-Np and orthorhombic S₈.", "Our list of phases has no other structure of this formula, so none was compared.", "A partly filled 5f shell has several states in r²SCAN, and a calculation can end in one that is up to 0.1 eV per atom above the lowest, with another gap and another ranking of the magnetic orders.", "The moments on neptunium are the spins alone, without the orbital moment, which opposes the spin and is usually as large or larger. The real moments on neptunium, and their order, may be quite different, or they may vanish.", "Neptunium has no stable isotope, so this crystal is radioactive.", "r²SCAN+rVV10 can choose the wrong magnetic order, or give one to a crystal that really has none."], "values": {"formation_energy_eV_per_atom": -1.992, "energy_above_hull_meV_per_atom": 98, "cohesive_energy_eV_per_atom": 4.97, "band_gap_eV": 1.28, "gap_is_direct": true, "least_direct_gap_eV": 1.28, "density_g_per_cm3": 4.63, "volume_Å3_per_atom": 28.37, "magnetic_order": "antiferromagnetic", "kind_of_order_is_decided_in_this_method": true, "net_moment_μB_per_formula_unit": 0.0, "formation_energy_with_spin_orbit_eV_per_atom": -2.01, "band_gap_with_spin_orbit_eV": 1.18, "dimensions_of_bonding": 3, "is_polar": false, "nearest_neighbours_Å": {"Np–S": 2.53, "Sr–S": 2.87, "Ba–S": 3.13}, "neighbours": {"Ba": "8 S at 3.13 to 3.64 Å [1 more S at 4.22 Å]", "Sr": "6 S (2 at 2.87, 2 at 2.91 and 2 at 2.92 Å) [SrS₆ octahedron]", "Np": "6 S (4 at 2.53 and 2 at 2.56 Å) [NpS₆ octahedron]", "S1": "1 Np at 2.53 Å, 1 Sr at 2.87 Å and 2 Ba at 3.13 and 3.16 Å", "S2": "1 Np at 2.53 Å, 1 Sr at 2.92 Å and 3 Ba (1 at 3.15, 1 at 3.42 and 1 at 3.59 Å)", "S3": "1 Np at 2.56 Å, 1 Sr at 2.91 Å and 3 Ba (1 at 3.20, 1 at 3.38 and 1 at 3.64 Å)"}, "lowest_mixture_of_other_formulas": [{"formula": "Ba2NpS6", "space_group": "P4_2/nmc", "share_of_atoms": 0.45, "formation_energy_eV_per_atom": -1.792, "structure_is_by_analogy": true}, {"formula": "SrS", "space_group": "Fm-3m", "share_of_atoms": 0.2, "formation_energy_eV_per_atom": -2.489, "structure_is_from": "the Materials Project"}, {"formula": "Ba4NpS6", "space_group": "R-3c", "share_of_atoms": 0.183, "formation_energy_eV_per_atom": -2.325, "structure_is_by_analogy": true}, {"formula": "BaNpS3", "space_group": "Pnma", "share_of_atoms": 0.167, "formation_energy_eV_per_atom": -2.157, "structure_is_by_analogy": true}], "energy_above_that_mixture_meV_per_atom": 98}, "structure": {"cell": {"a": 7.173, "b": 7.62, "c": 12.626, "beta": 124.69}, "sites": [["Ba", "4e", 0.2708, 0.0723, 0.7491], ["Sr", "2a", 0, 0, 0], ["Np", "2d", 0.5, 0, 0.5], ["S", "4e", 0.1685, 0.029, 0.2674], ["S", "4e", 0.258, 0.6793, 0.0472], ["S", "4e", 0.3797, 0.2168, 0.0541]], "relaxed_in": "r²SCAN+rVV10", "before_relaxation": {"source": "a calculated one from the Alexandria database", "space_group": "P2_1/c", "cell": {"a": 7.27, "b": 7.682, "c": 12.745, "beta": 124.71}, "sites": [["Ba", "4e", 0.2695, 0.0697, 0.7484], ["Sr", "2a", 0, 0, 0], ["Np", "2d", 0.5, 0, 0.5], ["S", "4e", 0.1696, 0.0313, 0.2687], ["S", "4e", 0.2639, 0.682, 0.0477], ["S", "4e", 0.3789, 0.2205, 0.0561]]}}, "notes_on_the_results": {"notes": ["Through its 8 S, Ba shares faces with 1 Sr and 1 Np, edges with 4 Ba, 2 Sr and 2 Np, and corners with 6 Ba, 1 Sr and 1 Np. Through its 6 S, Sr shares faces with 2 Ba, edges with 4 Ba, and corners with 2 Ba and 6 Np. Through its 6 S, Np shares faces with 2 Ba, edges with 4 Ba, and corners with 2 Ba and 6 Sr.", "Its gap is called direct or indirect in the zone of the magnetic cell, which is twice as large as the crystal's primitive cell and folds its bands. r²SCAN puts the filled 5f levels of neptunium too high and the empty ones too low, so the real gap may be much wider than r²SCAN's."]}, "run_times": {"relaxation_and_ground_state": ["The learned potential PET-OMat, first guess at the structure, which DFT may not use (20 atoms): 10 s on 4 vCPUs (AMD EPYC).", "r²SCAN+rVV10 single point, 19 runs (spin-polarised): from 26 s (20 atoms, 24 k-points, light settings) to 2.2 min (20 atoms, 24 k-points) on 16 vCPUs, summing to 20 min.", "r²SCAN+rVV10 single point (20 atoms, 24 k-points, light settings): 37 s on 4 vCPUs (Intel Xeon).", "r²SCAN+rVV10 relaxation (20 atoms, 24 k-points, spin-polarised, 8 steps): 4.6 min on 16 vCPUs (Intel Xeon).", "r²SCAN+rVV10 single point with band energies, 3 runs (40 atoms, spin-polarised): from 43 s (9 k-points, bands at 10 k-points) to 5.9 min (36 k-points, bands at 57 k-points) on 16 vCPUs, summing to 10 min.", "r²SCAN+rVV10+SOC single point with band energies (40 atoms, 9 k-points, bands at 10 k-points): 22 min on 16 vCPUs (Intel Xeon).", "Together these used 15 vCPU-hours."]}}